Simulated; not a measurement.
{"formula": "Zr3Ag2Ga4", "space_group": "C2/m", "property": "plasma frequency and Fermi velocity", "method": {"name": "r²SCAN", "program": "The DFT code and BoltzTraP2 26.3.1", "known_error": "In our tests on 28 metals, its plasma frequencies missed the measured ones by 13% in the median and were mostly too high, most of all in the magnets Fe and FeSn, at 1.7 and 2.6 times the measured."}, "notes": ["BoltzTraP2 interpolated the bands from 988 irreducible k-points. The sums over the Fermi surface are at 300 K, without spin–orbit coupling. The plasma frequency is Drude's, unscreened. All electrons are taken to have one mean free path λ, which isn't calculated. Correlations that make electrons heavier are left out."], "structure": {"cell": {"a": 10.018, "b": 4.389, "c": 8.266, "beta": 116.51}, "sites": [["Zr", "2a", 0, 0, 0], ["Zr", "4i", 0.3407, 0, 0.3252], ["Ag", "4i", 0.3719, 0, 0.7068], ["Ga", "4i", 0.062, 0, 0.3958], ["Ga", "4i", 0.2811, 0, 0.9481]], "relaxed_in": "r²SCAN", "starting_structure": "a calculated one from the Alexandria database"}, "values": {"plasma_frequency_eV": 3.31, "rms_fermi_velocity_1e5_m_per_s": 4.19, "resistivity_times_mean_free_path_1e-16_ohm_m2": 19.9, "lowest_plasma_frequency_eV": 2.69, "highest_plasma_frequency_eV": 4.26, "resistivity_times_mean_free_path_along_best_axis_1e-16_ohm_m2": 13.8, "resistivity_times_mean_free_path_along_worst_axis_1e-16_ohm_m2": 26.4}, "ground_state": {"method": "r²SCAN", "program": "dft", "energy_above_hull_meV_per_atom": 104, "magnetic_order": "none"}, "notes_on_the_results": {"notes": ["The plasma frequency is 4.26 eV along [101], 2.74 along b and 2.69 at 13° from [10−1], with a root mean square of 3.31. On their own k-mesh, these sums have 0.43 states per eV and atom at the Fermi level.", "The resistivity times λ is 13.8 × 10⁻¹⁶ Ω m² along [101], 24.6 along b and 26.4 at 12° from [10−1], with a harmonic mean of 19.9."]}, "run_times": {"this_property": ["r²SCAN single point with band energies, 5 runs (9 atoms, 288 k-points): from 5 s (bands at 124 k-points) to 51 s (bands at 320 k-points) on 16 vCPUs, summing to 1.7 min.", "BoltzTraP2, band interpolation and Boltzmann transport, 3 runs (9 atoms, 5 bands): from 3 s (124 irreducible k-points) to 5 s (988 irreducible k-points) on 4 vCPUs (AMD EPYC), summing to 11 s.", "Together these used 28 vCPU-minutes."]}}